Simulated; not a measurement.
{"formula": "CuZnPtO4", "space_group": "Imma", "property": "effective masses", "method": {"name": "r²SCAN without spin–orbit coupling or phonons, as the bare bands' conductivity masses, averaged over each edge's carriers at 300 K", "program": "The DFT code and BoltzTraP2 26.3.1", "known_error": "We have no test on magnets or on bands as narrow as its holes', whose masses depend strongly on the functional, and whose real carriers often hop as small polarons."}, "notes": ["A carrier's mass is the harmonic mean over directions.", "The distance to the next band is the least at one k-point, among the states within 0.1 eV of the edge.", "The masses are averaged over magnetic domains.", "Spin–orbit coupling on its heavy atoms can change the masses markedly.", "The moments are held in their order, which a real crystal may have lost at 300 K. Another order, even of nearly the same energy, can halve or double a heavy mass.", "The remaining notes are on the crystal's structure and ground state.", "r²SCAN binds monovalent Cu in oxides too weakly against divalent Cu and the metal, by about 0.1 eV for each Cu atom in our test against measurement. So it makes Cu₂O unstable against CuO and Cu, though the real one is stable.", "r²SCAN can choose the wrong magnetic order, or give one to a crystal that really has none."], "caution": "Some of these results are doubtful; see the notes after them.", "values": {"electron_mass_mₑ": 2.0, "electron_masses_by_direction_mₑ": {"along a": 1.5, "along c": 1.7, "along b": 4.1}, "electron_density_of_states_mass_mₑ": 1.4, "effective_density_of_conduction_states_at_300_K_per_cm3": 4.2e+19, "distance_to_the_next_conduction_band_of_its_spin_eV": 0.02, "hole_mass_mₑ": 5.3, "hole_masses_by_direction_mₑ": {"along c": 2.9, "along a": 6.9, "along b": 13}, "hole_density_of_states_mass_mₑ": 6.3, "effective_density_of_valence_states_at_300_K_per_cm3": 4e+20, "distance_to_the_next_valence_band_of_its_spin_eV": 0.06}, "structure": {"cell": {"a": 5.692, "b": 6.057, "c": 9.016}, "sites": [["Cu", "4c", 0.25, 0.25, 0.25], ["Zn", "4e", 0, 0.25, 0.6607], ["Pt", "4a", 0, 0, 0], ["O", "8h", 0, 0.0294, 0.2235], ["O", "8i", 0.2333, 0.25, 0.9818]], "relaxed_in": "r²SCAN", "starting_structure": "a calculated one from the Alexandria database"}, "ground_state": {"method": "r²SCAN", "program": "dft", "energy_above_hull_meV_per_atom": 2, "magnetic_order": "antiferromagnetic"}, "notes_on_the_results": {"notes": ["The gap of these bands, 1.30 eV, is well under HSE06's, 2.87, but HSE06 can overstate the gaps of such compounds, so either may be the nearer.", "The magnetic cell is twice as large as the crystal's primitive cell. That folds the bands, so the next band can be the same one, brought from another wavevector.", "The remaining notes are on the crystal's structure and ground state.", "Without a U, the gap in r²SCAN of a compound with moments on an open d shell can be several times too narrow."]}, "run_times": {"this_property": ["r²SCAN single point with band energies, 7 runs (28 atoms, 128 k-points, spin-polarised): from 37 s (bands at 1 k-point) to 2.9 min (bands at 320 k-points) on 16 vCPUs (AMD EPYC), summing to 12 min.", "BoltzTraP2, band interpolation and Boltzmann transport (28 atoms, 20 bands, 495 irreducible k-points): 33 s on 4 vCPUs (AMD EPYC).", "Together these used 3.3 vCPU-hours."]}}